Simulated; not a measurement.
{"fragment": "Al(CH3CH(CH2)CH3)Cp", "formula": "AlC9H14", "abbreviations": {"CH3CH(CH2)CH3": "isobutyl, C4H9", "Cp": "cyclopentadienyl, C5H5"}, "face": "Al₃Ti(110)", "about": "Part of a network of reactions for the thermal atomic layer deposition of Al3Ti on itself. The slab was cut from the crystal at rev-vdW-DF2's lattice (a = 3.833, c = 8.610 Å), and is 8.1 Å thick, with its lowest 57% of atoms held and Al outermost. In rev-vdW-DF2 it had the lowest surface energy of 23 endings of 9 low-index faces that aren't polar, each in its smallest cell, at chemical potentials midway between those of the film's equilibria with its two neighbouring solids. In rev-vdW-DF2's tests of this slab with Cl, CO and an adatom, a finer k-mesh than the energies' moved an energy of adsorption by up to 0.03 eV (1.9%), a wider cell (where the site was the same) by 0.007 eV (0.5%), and more held layers by 0.07 eV (4.5%), where the percentages are of those energies' mean size.", "method": "Plane-wave PAW DFT. rev-vdW-DF2 made the structures and vibrations, from starts that learned potentials proposed, and r²SCAN+rVV10, optB88-vdW and RPBE are single points on those structures. optB88-vdW is close kin to rev-vdW-DF2, so their agreement shows little, and RPBE has no dispersion, so it binds large fragments too weakly. A star marks what is adsorbed. Each fragment is alone in its cell on a clean face, where a film that grows is crowded and rough. Energies are electronic, with no zero-point energy unless they say so. The slab is Al88Ti24, with its lowest 64 atoms held, in a cell of 1.87 nm² by 27.5 Å, with a dipole correction. Its k-mesh is 2×2 shifted for structures and 2×2 shifted for energies, which are extrapolated from a Gaussian smearing of 0.2 eV. Each energy had a search for lower electronic states. rev-vdW-DF2's also tested for a magnet, and the other methods have spin only where it found one. Free molecules and solids were relaxed in rev-vdW-DF2 too, in cells and meshes of their own, and each method has one cutoff for them and the slab. Atoms count as bonded within 1.22 times the sum of their covalent radii plus 0.1 Å, and hollows of different stacking aren't told apart. Wavenumbers are with the slab held still, so by the reduced mass the stretch of a bond to one of its atoms is too low, by up to about half where that atom is much the lighter.", "search": "The learned potential PET-MAD relaxed 112 starts, which were made by docking it at random sites. It then tried 96 changes to the lowest. Another learned potential relaxed 144 more starts. DFT relaxed 4 of the proposed structures.", "known_errors": ["Against 9 binding energies of H, O and small molecules on Ru, Rh and Ir, derived from measurements, the mean absolute error was 0.33 eV (29% of the mean size) in rev-vdW-DF2, 0.49 (43%) in r²SCAN+rVV10, 0.33 (29%) in optB88-vdW and 0.29 (25%) in RPBE. In rev-vdW-DF2, all of them were too strong. RPBE's error is mostly that of NH₃ and two alkanes, which it binds too weakly or not at all. In rev-vdW-DF2, 7 differences between them of over 0.2 eV (0.61 on average) were 25% off, and 100% had the right sign. So rev-vdW-DF2 missed our pass mark (0.2 eV and 25%, with differences under 50% off and 85% right in sign). Trends between faces are barely tested. No measured case had a halogen, a precursor or a large ligand, or was on Mo or a compound.", "In all 26 whole reactions that were checked against tabulated enthalpies (of metal halides, carbonyls and RuO₄), all four methods put the way from the gaseous precursor to the film too far uphill, by a mean 1.6 to 1.9 eV a molecule (47% to 57% of the mean size). Their spread doesn't show this error, and how it's shared among the steps is unknown.", "A random 75 early fragments were searched again, about three times as hard and from another seed. In rev-vdW-DF2 that found a state over 0.1 eV lower (3% of a mean formation energy) in 6 of them, by at most 0.8 eV. The larger ones among them had had about 50 to 65 starts on PET-MAD, where later ones have 112."], "first_starts_that_became_something_else_on_PET-MAD": {"Al(Cp)* + CH3CH(CH2)CH3*": 3, "Al(CH3CH(CH2)CH3)* + (Cp)*": 2, "Al(cyclo[CCHCHCHCH])(CH3CH(CH2)CH3)* + H*": 1}, "formation_energy_eV": {"reaction": "Al(solid) + 9 CH4(g) → Al(CH3CH(CH2)CH3)(Cp)* + 11 H2(g)", "rev-vdW-DF2": 7.0, "r²SCAN+rVV10": 8.04, "optB88-vdW": 6.85, "RPBE": 9.52, "range": "2.67 eV, 34% of their mean size (1.19 eV without RPBE)", "signs": "agree"}, "in_rev-vdW-DF2": {"bonded": "Al to 3 Al and 1 Ti; C to 1 Al", "bonds_to_the_slab_Å": {"Al1–Ti(s)": [2.73], "Al1–Al(s)": [2.79, 2.85, 3.16], "C21–Al(s)": [2.41]}, "own_bonds_Å": {"Al1–C2": 2.04, "C2–C5": 1.54, "C5–C7": 1.53, "C5–C11": 1.53, "Al1–C15": 2.26, "Al1–C17": 2.55, "C15–C17": 1.44, "C17–C19": 1.4, "C19–C21": 1.43, "C15–C23": 1.42, "C21–C23": 1.41}, "bader_charge_e": -0.47, "bader_charges_e": {"Al1": 1.05, "C2": -0.67, "C5": 0.07, "C7": 0.02, "C11": 0.02, "C15": -0.35, "C17": -0.15, "C19": -0.11, "C21": -0.27, "C23": -0.12}, "work_function_eV": {"clean": 4.31, "with_it": 4.04}, "d_band_centre_of_the_bonded_atoms_when_clean_eV": 1.23, "largest_move_of_a_slab_atom_Å": 0.15, "wavenumbers_cm-1": "30 53 54 77 80 93 114 134 135 158 202 203 221 244 278 287 334 376 414 570 579 587 637 725 758 768 797 818 822 849 862 888 928 939 978 989 1010 1038 1049 1055 1108 1145 1154 1182 1239 1277 1312 1341 1343 1354 1361 1383 1406 1424 1429 1435 1446 1446 2761 2870 2902 2907 2920 2959 2985 2988 2995 3101 3106 3119 3122 3133", "poses_and_their_eV_above_it_on_the_structures_mesh": [["Al to 3 Al and 1 Ti; C to 1 Al", 0.0], ["Al to 3 Al and 1 Ti; C to 1 Al", 0.08]], "structure_Å": "Al1 0.00 0.00 1.48; C2 -0.21 1.58 2.75; H3 -0.56 1.18 3.72; H4 -1.05 2.21 2.39; C5 1.01 2.48 3.03; H6 1.42 2.85 2.06; C7 0.63 3.72 3.84; H8 -0.12 4.32 3.31; H9 1.51 4.36 4.03; H10 0.20 3.43 4.81; C11 2.14 1.70 3.70; H12 2.48 0.84 3.08; H13 3.02 2.33 3.89; H14 1.81 1.29 4.68; C15 0.13 -1.49 3.18; H16 0.76 -0.83 3.77; C17 -1.31 -1.45 3.12; H18 -1.94 -0.63 3.48; C19 -1.77 -2.65 2.58; H20 -2.81 -2.94 2.43; C21 -0.63 -3.48 2.32; H22 -0.67 -4.53 2.04; C23 0.53 -2.77 2.71; H24 1.55 -3.15 2.70; Ti(s) 0.33 -0.43 -1.19; Al(s) 2.76 0.40 0.00; Al(s) -2.10 -1.28 0.04; Al(s) 0.64 2.20 -0.11; Al(s) 0.10 -3.00 0.08"}, "doubts": ["Some of these results are doubtful; see the notes after them."], "notes_on_the_results": {"doubts": ["In DFT 1 of its 4 starts didn't stay whole, and the lowest of those became Al(Cp)* + CH3CH(CH2)CH3*, so this minimum may be a high and short-lived one, whose energy is no guide to how strongly the face binds it."]}, "run_times": ["a search for a fragment's poses with the learned potential PET-MAD (136 atoms): 1,527 s on 16 vCPUs (Intel Xeon).", "relaxations with a learned potential, and not DFT (136 atoms): 39 s on one shared H100.", "rev-vdW-DF2 relaxation of a slab, 5 runs (112 to 136 atoms): 39 to 825 s each on 16 vCPUs (AMD EPYC, Intel Xeon).", "rev-vdW-DF2 single point on a slab, with a search for lower electronic states, 3 runs (112 to 136 atoms): 21 to 253 s each on 16 vCPUs (AMD EPYC).", "r²SCAN+rVV10 single point on a slab, with a search for lower electronic states, 2 runs (112 to 136 atoms): 121 to 295 s each on 16 vCPUs (AMD EPYC, Intel Xeon).", "optB88-vdW single point on a slab, with a search for lower electronic states, 2 runs (112 to 136 atoms): 41 to 111 s each on 16 vCPUs (AMD EPYC, Intel Xeon).", "RPBE single point on a slab, with a search for lower electronic states, 2 runs (112 to 136 atoms): 27 to 62 s each on 16 vCPUs (AMD EPYC, Intel Xeon).", "rev-vdW-DF2 force constants of an adsorbate by finite differences in the DFT code, 4 runs (136 atoms): 1,545 to 2,782 s each on 16 vCPUs (Intel Xeon)."]}